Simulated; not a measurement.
{"formula": "Cs2Rb3Cl5", "space_group": "C2/m", "property": "refractive index and optical absorption", "method": {"name": "r²SCAN+rVV10 by independent particles, moved to HSE06's gap, without excitons, local fields, phonons or spin–orbit coupling", "program": "dft", "known_error": "In our tests on 54 crystals with direct gaps over 1.2 eV, it missed the refractive index measured below the gap by 3% on average, while Abbe numbers were about a quarter too high, and absorption near the edge was often only half the measured."}, "notes": ["The onsets rest on HSE06's gap, which is too narrow in such halides, and leave out excitons, which lower a real edge and so take back part of that error. In our tests on five, that gap lay from 1.5 eV under the measured edge of absorption to 0.3 above it.", "The remaining notes are on the crystal's structure and ground state.", "The gap of a halide in r²SCAN+rVV10 is typically 25 to 35% too narrow, by our tests."], "structure": {"cell": {"a": 17.047, "b": 4.549, "c": 12.175, "beta": 126.64}, "sites": [["Cs", "4i", 0.1709, 0, 0.7696], ["Rb", "2a", 0, 0, 0], ["Rb", "4i", 0.3865, 0, 0.6259], ["Cl", "2d", 0, 0.5, 0.5], ["Cl", "4i", 0.2068, 0, 0.3043], ["Cl", "4i", 0.4037, 0, 0.0841]], "relaxed_in": "r²SCAN+rVV10", "starting_structure": "a calculated one from the Alexandria database"}, "values": {"refractive_index_at_long_wavelengths": 1.56, "electronic_permittivity": 2.42, "refractive_index_at_589_nm": 1.57, "birefringence_at_long_wavelengths": 0.007, "birefringence_at_589_nm": 0.007, "abbe_number": 49, "onset_of_direct_absorption_at_1_per_μm_eV": 6.05, "onset_above_band_gap_eV": 0.11, "onset_of_direct_absorption_at_10_per_μm_eV": 6.95, "direct_absorption_at_589_nm_per_μm": 0, "efficiency_of_an_ideal_solar_cell_0.5_μm_thick_by_direct_absorption_percent": 0.0}, "ground_state": {"method": "r²SCAN+rVV10", "program": "dft", "energy_above_hull_meV_per_atom": 54, "magnetic_order": "none"}, "notes_on_the_results": {"notes": ["Every transition is moved up by 0.84 eV, which makes the least direct gap 5.93 eV, as in HSE06. That is also its band gap.", "The transition across r²SCAN+rVV10's least direct gap, at Γ, is allowed: its Kane energy 2|p|²/m is 1.04 eV, as a mean over polarisations. Another strong transition lies only 0.13 eV higher, and isn't counted.", "Some polarisation reaches 1 per μm at 5.96 eV, and at 6.09 eV all of them do, a spread of 0.13 eV. The first polarisation lies at 55° from c and the last at 25° from a, 84° apart.", "Up to 13 eV, the mean ε₂, smoothed by 0.1 eV, has peaks of 2.5 at 9.1 eV, 2.6 at 10.6 eV and 2.4 at 11.7 eV."]}, "run_times": {"this_property": ["HSE06 single point with band energies (10 atoms, 24 k-points, bands at 3 k-points): 23 s on 16 vCPUs (Intel Xeon).", "r²SCAN+rVV10 single point with independent-particle optics (10 atoms, 48 k-points, 12-point k-mesh for the optics, 104 bands, k·p interpolation between the k-points): 50 s on 4 vCPUs (Intel Xeon).", "r²SCAN+rVV10 single point with independent-particle optics (10 atoms, 48 k-points, 1 k-point for the optics, 34 empty bands): 44 s on 4 vCPUs (Intel Xeon).", "Together these used 12 vCPU-minutes."]}}